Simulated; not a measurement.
{"formula": "BaTe", "space_group": "Fm-3m", "property": "Seebeck coefficient against doping and temperature", "of": {"carriers": "holes"}, "method": {"name": "Boltzmann equation at a constant relaxation time, on r²SCAN's bands with spin–orbit coupling and without rVV10", "program": "The DFT code and BoltzTraP2 26.3.1"}, "notes": ["BoltzTraP2 interpolated the bands from 108 k-points that symmetry leaves distinct, and misses further points near the edges by about 1 meV.", "Each mass is that of one parabolic band with as many holes and the same conductivity or Seebeck coefficient.", "While one sign of carrier conducts, the coefficient depends on how the relaxation time changes with energy, and not on its length. The second set of values has scattering in proportion to the density of states, which in doped crystals missed measurements by more, nearly always falling short, and sometimes had the wrong sign.", "Doping only moves the Fermi level in the static crystal's bands, which is crude at 10²¹ per cm³. Phonon drag and polarons are left out, and whether the crystal can be so doped or so heated isn't calculated.", "The remaining notes are on the crystal's structure and ground state.", "The gap in r²SCAN+rVV10 is typically 20 to 30% too narrow, by our tests.", "With spin–orbit coupling a gap in r²SCAN+rVV10 is usually too narrow, so it needn't be nearer the real one than the gap without."], "caution": "Some of these results are doubtful; see the notes after them.", "values": {"net_doping_per_cm3": [1e+18, 1e+19, 1e+20, 1e+21], "seebeck_coefficient_microvolt_per_K": {"300 K": [485, 290, 120, 46], "600 K": [587, 390, 205, 92], "900 K": [660, 462, 272, 129]}, "seebeck_coefficient_with_scattering_by_density_of_states_microvolt_per_K": {"300 K": [429, 236, 75, -2], "600 K": [519, 322, 138, 15], "900 K": [575, 377, 186, 40]}, "conductivity_over_relaxation_time_1e18_per_ohm_m_s": {"300 K": [0.049, 0.49, 4.6, 34], "600 K": [0.044, 0.44, 4.2, 33], "900 K": [0.039, 0.39, 3.8, 31]}, "undoped_seebeck_coefficient_microvolt_per_K": {"900 K": -305}, "undoped_seebeck_coefficient_with_scattering_by_density_of_states_microvolt_per_K": {"900 K": -397}, "undoped_conductivity_over_relaxation_time_1e18_per_ohm_m_s": {"900 K": 0.00026}, "undoped_carriers_of_each_sign_per_cm3": {"900 K": 2400000000000000.0}, "fermi_level_below_the_valence_band_top_eV": {"300 K": [-0.08, -0.02, 0.07, 0.29], "600 K": [-0.22, -0.1, 0.04, 0.27], "900 K": [-0.39, -0.21, -0.02, 0.24]}, "conductivity_mass_in_electron_masses": {"300 K": [0.57, 0.58, 0.61, 0.83], "600 K": [0.64, 0.64, 0.67, 0.85], "900 K": [0.72, 0.72, 0.74, 0.9]}, "seebeck_mass_in_electron_masses": {"300 K": [0.94, 0.94, 0.97, 1.6], "600 K": [1.0, 1.0, 1.1, 1.6], "900 K": [1.2, 1.2, 1.3, 1.7]}, "highest_power_factor_over_relaxation_time_1e10_W_per_m_K2_s": {"300 K": 7.3, "600 K": 28, "900 K": 52}, "doping_at_that_power_factor_per_cm3": {"300 K": 1e+21, "600 K": 1e+21, "900 K": 1e+21}, "seebeck_coefficient_at_that_power_factor_microvolt_per_K": {"300 K": 46, "600 K": 92, "900 K": 129}, "with_a_coefficient_of_at_least_100_microvolt_per_K": {"highest_power_factor_over_relaxation_time_1e10_W_per_m_K2_s": {"300 K": 6.7, "600 K": 26}, "doping_at_that_power_factor_per_cm3": {"300 K": 9e+19, "600 K": 7e+20}, "seebeck_coefficient_at_that_power_factor_microvolt_per_K": {"300 K": 129, "600 K": 100}}, "gap_of_these_bands_eV": 1.7}, "structure": {"cell": {"a": 7.016}, "sites": [["Ba", "4a", 0, 0, 0], ["Te", "4b", 0.5, 0.5, 0.5]], "relaxed_in": "r²SCAN+rVV10", "starting_structure": "a measured one from the Crystallography Open Database"}, "ground_state": {"method": "r²SCAN+rVV10", "program": "dft", "energy_above_hull_meV_per_atom": 0, "magnetic_order": "none"}, "notes_on_the_results": {"notes": ["The bands have a gap of 1.70 eV, against a gap of 1.96 eV without spin–orbit coupling.", "Within 0.3 eV of their top, the valence bands have maxima at Γ (one valley, shared by 2 bands).", "The undoped values hang on the gap, and the coefficient above all on the assumption that electrons and holes have the same relaxation time. At 900 K they hold only for a perfect crystal, since a real one's defects can outnumber so few carriers. At 900 K the coefficient can be tens of μV/K off, since the sums count no state over 18 kT from the Fermi level. At 300 and 600 K the gap is too wide for the sums to give them.", "The highest power factor is sought among the dopings of 10¹⁷ to 10²¹ per cm³ that give the coefficient the carriers' own sign, and leave the Fermi level within 0.5 eV of the gap. At 300, 600 and 900 K it is still rising at one of those limits. At 300 and 600 K its coefficient is under 100 μV/K in size, so the carriers' own conduction of heat would leave a poor thermoelectric."], "on_the_method": {"known_error": "In our only tests with gaps over 1 eV in r²SCAN, on three oxides and TiCoSb, whose gaps reach 2.2 eV, it fell short of all 14 measured coefficients, typically by a third."}}, "run_times": {"this_property": ["r²SCAN single point, 2 runs (2 atoms): 5 s (5×5×5 k-mesh) and 5 s (432 k-points) on 4 vCPUs (AMD EPYC).", "r²SCAN single point with band energies, 3 runs (2 atoms, 5×5×5 k-mesh): from 3 s (bands at 12 k-points) to 4 s (bands at 6 k-points) on 4 vCPUs (AMD EPYC), summing to 11 s.", "r²SCAN+SOC single point with band energies, 3 runs (2 atoms, 5×5×5 k-mesh): from 5 s (bands at 22 k-points) to 11 s (bands at 55 k-points) on 4 vCPUs (AMD EPYC), summing to 27 s.", "BoltzTraP2, band interpolation and Boltzmann transport (2 atoms, 4 bands, 108 irreducible k-points): 5 s on 4 vCPUs (AMD EPYC).", "BoltzTraP2, band interpolation and search for valleys (2 atoms, 4 bands, 108 irreducible k-points): 2 s on 4 vCPUs (AMD EPYC).", "Together these used 3.7 vCPU-minutes."]}}